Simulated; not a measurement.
{"formula": "Mn3Cr(PO4)6", "space_group": "R3", "property": "surface energy and band edges", "of": {"face": "(1 0 -1 4)", "terminations": ["O, with MnCrO2 at 0.15 Å beneath it as cut", "O, with MnO2 at 0.19 Å beneath it as cut"]}, "method": {"name": "r²SCAN on a slab", "program": "dft"}, "notes": ["The cut breaks 6.3 Mn–O (1.85 to 1.90 Å) and 2.1 Cr–O (1.79 Å) bonds per nm², for the two new faces together.", "The slab's two sides differ, so its energy and stress are their means, and any pair of numbers is in the order of the terminations.", "In r²SCAN+U (U = 1.7 eV on Mn and 1 eV on Cr) the crystal has a gap of 0.41 eV. Here it's relaxed and cut without the U, which our slabs keep only for closed shells, or for magnets with a clear gap. The slab's d or f electrons may still have settled in other orbitals than the crystal's, which isn't checked directly.", "The slab is bare and stoichiometric. A learned potential (PET-OMat) chose its cut and starting positions, from which r²SCAN relaxed it, with its middle held.", "The remaining notes are on the crystal's structure and ground state.", "r²SCAN can choose the wrong magnetic order, or give one to a crystal that really has none."], "caution": "Some of these results are doubtful; see the notes after them.", "values": {"mean_surface_energy_J_per_m2": null, "ionisation_energy_eV": null, "electron_affinity_eV": null}, "structure": {"cell": {"a": 8.094, "c": 21.316}, "sites": [["Mn", "3a", 0, 0, 0], ["Mn", "3a", 0, 0, 0.2155], ["Mn", "3a", 0, 0, 0.508], ["Cr", "3a", 0, 0, 0.7214], ["P", "9b", 0.0003, 0.7219, 0.1116], ["P", "9b", 0.0019, 0.2857, 0.6092], ["O", "9b", 0.0004, 0.81, 0.0489], ["O", "9b", 0.0293, 0.1969, 0.9486], ["O", "9b", 0.0842, 0.2166, 0.5571], ["O", "9b", 0.0913, 0.2224, 0.2651], ["O", "9b", 0.1485, 0.4821, 0.3382], ["O", "9b", 0.1617, 0.6821, 0.437], ["O", "9b", 0.1974, 0.75, 0.1234], ["O", "9b", 0.2017, 0.7518, 0.8313]], "relaxed_in": "r²SCAN", "starting_structure": "a calculated one from the Alexandria database", "slab": {"atoms": 170, "thickness_A": 21.2, "surface_cell": {"a": 8.09, "b": 11.74, "gamma": 90.0}}}, "ground_state": {"method": "r²SCAN", "program": "dft", "energy_above_hull_meV_per_atom": 61, "magnetic_order": "ferrimagnetic"}, "notes_on_the_results": {"notes": ["Those differ slightly, which adds to the error of any difference between the runs, and can by itself fail a check.", "The slab, or the cell that it's set against, may not have kept the crystal's state of spins and orbitals, since the slab has under a quarter of that cell's gap. So its figures are unreliable, and none is given as a value.", "The remaining notes are on the crystal's structure and ground state.", "Without a U, the gap in r²SCAN of a compound with moments on an open d shell can be several times too narrow."], "on_the_method": {"known_error": "None applies, since it gives no value."}}, "run_times": {"this_property": ["The learned potential PET-OMat, first guess at the structure, which DFT may not use (34 atoms): 10 s on 4 vCPUs (Intel Xeon).", "The learned potential PET-OMat, screening and relaxations of candidate slabs, 5 runs: from 7 s (at most 96 atoms) to 12 min (at most 200 atoms, 11 faces) on 16 vCPUs, summing to 26 min.", "r²SCAN single point, 20 runs (spin-polarised): from 47 s (34 atoms, 96 k-points) to 18 min (102 atoms, 49 k-points, cell with vacuum) on 16 vCPUs, summing to 2.1 h.", "r²SCAN single point, 4 runs (170 atoms, 35 k-points, spin-polarised, cell with vacuum): 17 to 46 min each on 32 vCPUs, summing to 2.0 h.", "r²SCAN relaxation in a fixed cell, 10 runs (spin-polarised, cell with vacuum): from 4.4 min (68 atoms, 25 k-points, 5 steps) to 35 min (102 atoms, 20 k-points, 12 steps) on 16 vCPUs, summing to 2.4 h.", "r²SCAN relaxation in a fixed cell, 2 runs (170 atoms, 20 k-points, spin-polarised, cell with vacuum): 18 min (9 steps) and 23 min (10 steps) on 32 vCPUs (Intel Xeon).", "r²SCAN single point with band energies, 3 runs (spin-polarised, cell with vacuum): from 8.7 min (102 atoms, 49 k-points, bands at 20 k-points) to 19 min (170 atoms, 35 k-points, bands at 17 k-points) on 32 vCPUs, summing to 46 min.", "r²SCAN single point with band energies, 3 runs (spin-polarised): from 12 s (34 atoms, 25 k-points, bands at 1 k-point) to 13 min (102 atoms, 49 k-points, bands at 20 k-points, cell with vacuum) on 16 vCPUs (AMD EPYC), summing to 14 min.", "HSE06 single point with band energies (34 atoms, 25 k-points, bands at 3 k-points, spin-polarised): 2.3 min on 16 vCPUs (AMD EPYC).", "HSE06 single point, 2 runs (68 atoms, 9 k-points, spin-polarised, cell with vacuum): 11 to 12 min each on 16 vCPUs (AMD EPYC).", "HSE06 single point (102 atoms, 6 k-points, spin-polarised, cell with vacuum): 20 min on 32 vCPUs (Intel Xeon).", "r²SCAN single point (102 atoms, 35 k-points, spin-polarised, cell with vacuum): 28 min on 32 vCPUs (AMD EPYC).", "r²SCAN single point (102 atoms, 6 k-points, spin-polarised, cell with vacuum): 16 min on 16 vCPUs (Intel Xeon).", "HSE06 single point, with its SCF unconverged, 2 runs (102 atoms, 6 k-points, spin-polarised, cell with vacuum): 19 min to 1.7 h each on 32 vCPUs.", "Together these used 293 vCPU-hours.", "These runs were for 4 cuts of its faces together."]}}